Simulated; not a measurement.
{"formula": "Ba2V3O9", "space_group": "P2_1", "property": "surface energy and band edges", "of": {"face": "(1 0 0)", "termination": "O (out of 3 O), with 2 O (out of 3 O) at 0.23 Å and V at 0.76 Å beneath it as cut"}, "method": {"name": "r²SCAN on a slab, with HSE06 for the band edges that are marked so", "program": "dft", "known_error": "Magnets with a gap are untested, and on ten faces of other crystals ionisation energies were on average 0.8 eV too low in r²SCAN and 0.4 eV off in HSE06, and up to 1.7 and 1.1 too low."}, "notes": ["The slab was started in the crystal's magnetic order, and no other was tried at the face.", "The band edges are the crystal's own, and leave out the face's states in the gap.", "The moments are sizes, for each element's outermost atoms, however deep those lie. Each is within a sphere whose radius is about 0.4 of its atom's shortest bond, so a change in that bond at the face changes the value by that alone.", "The cut isn't flat, but goes round some atoms.", "The cut breaks 18.2 Ba–O (2.73 to 3.04 Å) bonds per nm², for the two new faces together.", "The slab's atoms weren't shaken in DFT, so any distortion that orders the orbitals at the face may have been missed. In our tests with a U on six faces whose ions have a choice of orbitals, shaking lowered two surface energies, by 12 and 23%.", "The slab is bare and stoichiometric. A learned potential (PET-OMat) chose its cut and starting positions, from which r²SCAN relaxed it, with its middle held. A reconstruction may have been missed.", "The remaining notes are on the crystal's structure and ground state.", "r²SCAN can choose the wrong magnetic order, or give one to a crystal that really has none."], "caution": "Some of these results are doubtful; see the notes after them.", "structure": {"cell": {"a": 8.336, "b": 5.882, "c": 9.364, "beta": 114.54}, "sites": [["Ba", "2a", 0.2044, 0, 0.09], ["Ba", "2a", 0.2037, 0.5317, 0.7324], ["V", "2a", 0.0839, 0.5011, 0.309], ["V", "2a", 0.4861, 0.506, 0.1837], ["V", "2a", 0.4761, 0.2271, 0.4905], ["O", "2a", 0.0096, 0.7383, 0.2005], ["O", "2a", 0.0182, 0.2818, 0.181], ["O", "2a", 0.0163, 0.964, 0.5717], ["O", "2a", 0.2771, 0.5125, 0.0493], ["O", "2a", 0.3231, 0.5055, 0.4254], ["O", "2a", 0.3375, 0.0123, 0.4247], ["O", "2a", 0.3786, 0.9901, 0.9065], ["O", "2a", 0.4822, 0.7599, 0.7014], ["O", "2a", 0.4743, 0.2539, 0.7015]], "relaxed_in": "r²SCAN", "starting_structure": "a measured one from the Crystallography Open Database", "slab": {"atoms": 84, "thickness_A": 22.7, "surface_cell": {"a": 5.88, "b": 9.36, "gamma": 90.0}}}, "values": {"surface_energy_J_per_m2": 0.67, "ionisation_energy_eV": 6.44, "electron_affinity_eV": 5.27, "ionisation_energy_hse06_eV": 8.03, "electron_affinity_hse06_eV": 4.73, "gap_at_face_eV": 0.98, "filled_surface_states_above_valence_top_eV": 0.19, "tensile_surface_stress_averaged_over_directions_N_per_m": 0.2, "outer_atoms_move_out_from_slab_middle_A": {"O": -0.26}, "moment_within_spheres_of_topmost_atoms_μB": {"V": 0.0}, "their_moment_within_spheres_in_the_crystal_μB": {"V": 0.0}}, "ground_state": {"method": "r²SCAN", "program": "dft", "energy_above_hull_meV_per_atom": 3, "magnetic_order": "antiferromagnetic"}, "notes_on_the_results": {"notes": ["In r²SCAN+U (U = 1 eV on V) the crystal has a gap of 1.69 eV. Here it's relaxed and cut without the U, since our slabs can't be started from the orbitals that it fills with one. The slab's d or f electrons may still have settled in other orbitals than the crystal's, which isn't checked directly.", "The remaining notes are on the crystal's structure and ground state.", "Without a U, the gap in r²SCAN of a compound with moments on an open d shell can be several times too narrow."]}, "run_times": {"this_property": ["The learned potential PET-OMat, first guess at the structure, which DFT may not use (28 atoms): 13 s on 4 vCPUs (AMD EPYC).", "The learned potential PET-OMat, screening and relaxations of candidate slabs, 4 runs: from 4.0 min (at most 96 atoms, 1 face) to 14 min (at most 96 atoms, 12 faces) on 16 vCPUs (AMD EPYC), summing to 33 min.", "r²SCAN relaxation in a fixed cell, 6 runs (spin-polarised, cell with vacuum): from 9.2 min (56 atoms, 6 k-points, 10 steps) to 29 min (84 atoms, 12 k-points, 5 steps) on 16 vCPUs, summing to 98 min.", "r²SCAN single point, 13 runs (spin-polarised): from 47 s (28 atoms, 48 k-points) to 15 min (84 atoms, 15 k-points, cell with vacuum) on 16 vCPUs, summing to 52 min.", "r²SCAN single point with band energies, 4 runs (spin-polarised): from 36 s (28 atoms, 24 k-points, bands at 1 k-point) to 47 min (84 atoms, 12 k-points, bands at 29 k-points, cell with vacuum) on 16 vCPUs (Intel Xeon), summing to 1.8 h.", "HSE06 single point with band energies (28 atoms, 24 k-points, bands at 3 k-points, spin-polarised): 16 min on 16 vCPUs (AMD EPYC).", "HSE06 single point, 3 runs (56 atoms, 6 k-points, spin-polarised, cell with vacuum): 51 min to 1.8 h each on 16 vCPUs (AMD EPYC), summing to 3.5 h.", "Together these used 138 vCPU-hours.", "These runs were for 3 cuts of its faces together."]}}